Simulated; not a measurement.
{"material": "amorphous In₆₀Sn₃₀Zn₁₀ oxide", "nominal_atomic_percent": {"In": 23.08, "O": 61.54, "Sn": 11.54, "Zn": 3.85}, "how_its_cells_were_made": "The learned potential PET-MAD-S 1.6 cooled 6 melts of about 104 atoms (starting temperature 3700 to 4000 K) at 81 to 260 K/ps, with its pressure corrected to DFT's, to 45% of their starting temperature, and then to 300 K in a few ps. VASP, in r²SCAN+rVV10 without spin, then relaxed each glass's atoms and volume at 0 K. Springs kept the hot anions from pairing. So fast a quench leaves more disorder than a real glass has, and the composition may really crystallise or unmix.", "cell": "Number 4 of 6. One cell's values scatter about the glass's.", "atoms_in_the_cell": {"In": 24, "O": 64, "Sn": 12, "Zn": 4}, "structure": {"method": "A learned potential's quench, last relaxed in r²SCAN+rVV10 by our DFT code.", "cubic_cell_side_angstrom": 11.051, "positions_angstrom": {"In": [[0.33, 4.46, 5.55], [2.63, 7.32, 3.42], [10.37, 9.62, 2.71], [3.97, 8.17, 9.65], [3.62, 7.61, 6.46], [1.98, 10.19, 4.74], [5.64, 8.69, 4.25], [0.92, 6.41, 8.4], [4.33, 9.9, 1.59], [6.54, 3.23, 10.09], [9.41, 8.8, 9.26], [9.54, 3.87, 8.5], [1.23, 10.34, 8.95], [2.09, 3.49, 2.92], [6.46, 6.24, 8.99], [10.47, 1.9, 3.35], [9.13, 5.96, 10.95], [1.3, 2.67, 9.38], [4.9, 1.47, 4.36], [6.52, 9.26, 7.2], [3.5, 4.16, 7.72], [5.67, 6.14, 1.38], [3.93, 0.19, 7.27], [0.82, 8.12, 0.32]], "O": [[6.02, 10.75, 3.88], [3.46, 9.28, 3.38], [0.38, 3.47, 7.49], [8.69, 1.05, 4.12], [6.49, 5.58, 3.27], [2.28, 4.47, 9.47], [2.8, 2.1, 7.78], [7.66, 7.98, 8.52], [6.33, 10.8, 1.17], [4.68, 4.34, 5.98], [3.56, 6.23, 1.88], [2.27, 7.09, 10.18], [10.16, 10.84, 8.9], [1.08, 10.82, 6.81], [0.6, 7.9, 2.5], [10.14, 1.41, 6.15], [5.27, 9.35, 10.7], [0.83, 5.75, 0.88], [1.85, 8.14, 5.32], [3.22, 0.74, 5.35], [7.91, 4.73, 9.77], [7.17, 8.16, 5.54], [9.7, 7.96, 0.27], [3.07, 9.63, 8.4], [2.38, 9.61, 0.66], [0.86, 0.01, 3.11], [5.07, 7.52, 7.99], [4.71, 6.21, 10.46], [4.09, 3.31, 3.41], [1.45, 5.41, 3.77], [5.49, 4.14, 8.5], [7.74, 3.66, 5.06], [10.37, 5.59, 9.35], [2.54, 5.97, 7.18], [4.65, 9.47, 6.09], [10.34, 2.51, 9.98], [8.08, 10.76, 6.71], [0.43, 8.41, 9.25], [9.04, 1.28, 1.57], [7.48, 5.61, 7.16], [6.06, 1.89, 6.07], [5.73, 10.92, 8.29], [1.16, 2.71, 4.69], [10.13, 4.0, 3.79], [2.99, 3.58, 0.94], [5.06, 1.74, 10.62], [0.79, 2.28, 1.79], [7.22, 6.98, 0.15], [3.53, 0.88, 1.88], [6.2, 2.07, 2.71], [9.59, 6.59, 4.08], [9.87, 8.55, 7.12], [5.85, 4.09, 0.81], [1.76, 0.87, 10.25], [9.13, 5.25, 1.81], [8.06, 10.04, 10.46], [10.75, 6.11, 6.57], [7.99, 2.83, 7.6], [10.86, 10.53, 0.64], [5.8, 8.25, 2.13], [10.62, 9.57, 4.79], [8.35, 9.6, 2.46], [7.7, 1.5, 10.07], [4.36, 6.9, 4.6]], "Sn": [[8.31, 5.0, 3.7], [2.83, 5.43, 0.14], [1.6, 0.45, 1.19], [7.35, 8.83, 0.89], [4.7, 2.57, 1.44], [9.51, 0.79, 10.68], [7.46, 0.5, 2.65], [6.5, 3.94, 6.68], [10.88, 5.93, 2.62], [10.08, 10.47, 6.55], [8.1, 1.59, 5.98], [6.22, 0.1, 10.18]], "Zn": [[4.84, 5.03, 4.2], [8.46, 7.17, 6.6], [10.92, 7.73, 5.51], [1.23, 1.77, 6.43]]}}, "density": {"method": "The volume that VASP's r²SCAN+rVV10 gave after the learned potential's quench.", "known_error": "It was 4% from the measured density (root mean square) in 45 oxide glasses and dense films.", "g_per_cm3": 6.73}, "thermal_conductivity": {"method": "Calculated by the harmonic theory of Allen and Feldman, in r²SCAN+rVV10 without spin, by our plane-wave PAW DFT code. That relaxed the cell's atoms again at its volume, to 0.003 eV/Å, and found its force constants by perturbation theory, at 500 eV and Γ. They were interpolated to 4×4×4 wavevectors, with the long-ranged forces of the Born charges. A mode's diffusivity sums its couplings to the others by the heat flux, and we gave that sum's delta function a Gaussian's standard deviation of 0.98 meV, which is four spacings of the lower half of the modes. The modes have Bose–Einstein statistics, and the structure is frozen at every temperature. Anharmonicity, the long free paths of sound waves, any electrons' heat and a film's interfaces are left out.", "known_error": "It usually reads low, and it failed its check on films. For about 55 bulk oxide glasses at room temperature, it gave a median 0.8 of the measured value, and 0.65 to 1.1 for eight in ten. About a quarter of those were measured as diffusivities, which we multiplied by our own heat capacities. For 19 oxide and nitride films the median was 0.8 too, but that range was 0.5 to 1.6, and it predicted the changes between one laboratory's films no better than assuming none. In–Zn and In–Ga–Zn oxides read 0.45 to 0.75, and no oxide of Hf or Zr could be checked. Other temperatures are nearly unchecked, and the cold values can be much lower still, as Si₃N₄'s was at 100 K.", "at_300_k_w_per_m_k": 0.809, "along_x_y_and_z_at_300_k_w_per_m_k": [0.829, 0.778, 0.819], "by_temperature_w_per_m_k": {"100 K": 0.442, "150 K": 0.587, "200 K": 0.689, "250 K": 0.76, "300 K": 0.809, "400 K": 0.868, "500 K": 0.899, "600 K": 0.918}}, "dielectric_response": {"method": "Perturbation theory in r²SCAN+rVV10 by our DFT code, on a shifted 2×2×2 mesh, with the ions' part from the harmonic modes at Γ. One soft mode can dominate that part in a cell.", "known_error": "These weren't themselves checked against measurements. In 356 oxide cells both constants were a median 2% above those of a method in VASP, whose static constant erred by about 25% against measured oxides. That one was 1.6 to 1.8 times too high for five of nine films with much La or Zr, and only 0.4 to 0.6 of the four highest measured constants, those of Nb₂O₅, SrTa₂O₆, LaLuO₃ and a bismuth borate.", "electronic_dielectric_constant": 4.43, "static_dielectric_constant": 16.6, "mean_born_charges_e": {"In": 3.3, "O": -2.13, "Sn": 4.01, "Zn": 2.27}}, "notes_on_the_results": {"remarks": ["2 of the 6 melts showed Bragg peaks at first, and ended amorphous only when cooled again, faster."]}, "run_times": ["r²SCAN+rVV10 relaxation, perturbation theory with a field and Allen–Feldman sums in our DFT code (104 atoms): 634 s on 16 vCPUs (AMD EPYC)."]}